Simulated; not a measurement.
{"formula": "Pb7SnTe8", "space_group": "Fm-3m", "property": "Seebeck coefficient against doping and temperature", "of": {"carriers": "electrons"}, "method": {"name": "Boltzmann equation at a constant relaxation time, on HSE06's bands with spin–orbit coupling, as our own script fitted them to its levels and r²SCAN's", "program": "The DFT code and BoltzTraP2 26.3.1", "known_error": "In our tests on five undoped semimetals at 300 K, it had the wrong sign in two, and missed the measured coefficients by 8 to 79 μV/K, while it gave another, Fe₂VAl, a false gap of about 1 eV. In later tests with the DFT code on ScAs and WSi₂, whose bands overlap by over 1 eV, it had the right signs, and missed their small coefficients by up to 7 μV/K. In our tests on 16 doped crystals with gaps under 1 eV in r²SCAN, it missed 66 measured coefficients by 20 μV/K in the median, and nine in ten by under 70."}, "notes": ["BoltzTraP2 interpolated the bands from 85 k-points that symmetry leaves distinct, and misses further points near the edges by about 8 meV.", "Each mass is that of one parabolic band with as many electrons and the same conductivity or Seebeck coefficient. Those are of the electrons alone, and count the undoped crystal's own among them.", "While one sign of carrier conducts, the coefficient depends on how the relaxation time changes with energy, and not on its length. The second set of values has scattering in proportion to the density of states, which in doped crystals missed measurements by more, nearly always falling short, and sometimes had the wrong sign. Among undoped semimetals it had the measured sign in CoSi, NbP, NbAs, TaAs and ScAs, but on r²SCAN's bands not in Fe₂VAl.", "Doping only moves the Fermi level in the static crystal's bands, which is crude at 10²¹ per cm³. Phonon drag and polarons are left out, and whether the crystal can be so doped or so heated isn't calculated.", "The remaining notes are on the crystal's structure and ground state.", "Without spin–orbit coupling, the gap in r²SCAN+rVV10 of a compound of Pb, Bi or Po can be far wider than the real one, as it is in PbTe and Bi₂Te₃.", "With spin–orbit coupling a gap in r²SCAN+rVV10 is usually too narrow, so it needn't be nearer the real one than the gap without."], "caution": "Some of these results are doubtful; see the notes after them.", "values": {"net_doping_per_cm3": [1e+18, 1e+19, 1e+20, 1e+21], "seebeck_coefficient_microvolt_per_K": {"300 K": [-142, -101, -40, null], "600 K": [-93, -154, -84, null], "900 K": [-54, -116, -127, null]}, "seebeck_coefficient_with_scattering_by_density_of_states_microvolt_per_K": {"300 K": [-22, -43, 1, null], "600 K": [-21, -46, -5, null], "900 K": [-36, -41, -17, null]}, "conductivity_over_relaxation_time_1e18_per_ohm_m_s": {"300 K": [0.76, 3.8, 21, null], "600 K": [1.8, 3.5, 20, null], "900 K": [4.2, 5.0, 19, null]}, "undoped_seebeck_coefficient_microvolt_per_K": {"300 K": -75, "600 K": -68, "900 K": -45}, "undoped_seebeck_coefficient_with_scattering_by_density_of_states_microvolt_per_K": {"300 K": 2, "600 K": -16, "900 K": -35}, "undoped_conductivity_over_relaxation_time_1e18_per_ohm_m_s": {"300 K": 0.59, "600 K": 1.7, "900 K": 4.1}, "undoped_carriers_of_each_sign_per_cm3": {"300 K": 7.7e+17, "600 K": 3.1e+18, "900 K": 1e+19}, "fermi_level_above_the_conduction_band_bottom_eV": {"300 K": [0.03, 0.12, 0.33, null], "600 K": [0.01, 0.09, 0.31, null], "900 K": [0.03, 0.07, 0.28, null]}, "conductivity_mass_in_electron_masses": {"300 K": [0.064, 0.075, 0.13, null], "600 K": [0.083, 0.09, 0.14, null], "900 K": [0.11, 0.11, 0.15, null]}, "seebeck_mass_in_electron_masses": {"300 K": [0.15, 0.17, 0.29, null], "600 K": [0.19, 0.2, 0.32, null], "900 K": [0.24, 0.25, 0.36, null]}, "highest_power_factor_over_relaxation_time_1e10_W_per_m_K2_s": {"300 K": 5.7, "600 K": 23, "900 K": 53}, "doping_at_that_power_factor_per_cm3": {"300 K": 3e+20, "600 K": 4e+20, "900 K": 4e+20}, "seebeck_coefficient_at_that_power_factor_microvolt_per_K": {"300 K": -34, "600 K": -66, "900 K": -95}, "with_a_coefficient_of_at_least_100_microvolt_per_K": {"highest_power_factor_over_relaxation_time_1e10_W_per_m_K2_s": {"300 K": 4.0, "600 K": 13, "900 K": 48}, "doping_at_that_power_factor_per_cm3": {"300 K": 6e+18, "600 K": 6e+19, "900 K": 3e+20}, "seebeck_coefficient_at_that_power_factor_microvolt_per_K": {"300 K": -126, "600 K": -100, "900 K": -100}}, "overlap_of_these_bands_eV": 0.01}, "structure": {"cell": {"a": 12.943}, "sites": [["Pb", "4a", 0, 0, 0], ["Pb", "24d", 0, 0.25, 0.25], ["Sn", "4b", 0.5, 0.5, 0.5], ["Te", "8c", 0.25, 0.25, 0.25], ["Te", "24e", 0.2527, 0, 0]], "relaxed_in": "r²SCAN+rVV10", "starting_structure": "an ordered model of a disordered alloy, made by putting other elements into a structure from the Materials Project or the Crystallography Open Database and relaxing it with the learned potential PET-OMat"}, "ground_state": {"method": "r²SCAN+rVV10", "program": "dft", "energy_above_hull_meV_per_atom": 2, "magnetic_order": "none"}, "notes_on_the_results": {"notes": ["The bands are r²SCAN's, corrected by a fit to HSE06's own levels at 45 k-points. Near the edges the fit misses a point that is left out of it by about 11 meV, on average.", "The bands have next to no gap or overlap, against an overlap of 0.05 eV in r²SCAN with spin–orbit coupling. A narrow gap or an overlap can change much with the method, and these results with it.", "Within 0.3 eV of their bottom, the conduction bands have minima at Γ (one valley, shared by 2 bands).", "The undoped crystal's own electrons and holes change the coefficient by 10 μV/K or more up to 10¹⁸ per cm³ at 300 K, up to 10¹⁹ at 600 K and up to 10¹⁹ at 900 K, and the second set's often at heavier doping and lower temperature too. Those values hang on the overlap, and on giving electrons and holes the same relaxation time.", "The undoped values hang on the overlap, and the coefficient above all on the assumption that electrons and holes have the same relaxation time. At 300 K the two sets disagree even in its sign, so the bands alone don't settle it.", "A null Seebeck coefficient at one doping is where the Fermi level would lie over 0.5 eV beyond the overlap, which wasn't calculated.", "The highest power factor is sought among the dopings of 10¹⁷ to 10²¹ per cm³ that give the coefficient the carriers' own sign, and leave the Fermi level within 0.5 eV of the overlap. At 300, 600 and 900 K it is still rising at one of those limits. At 300, 600 and 900 K its coefficient is under 100 μV/K in size, so the carriers' own conduction of heat would leave a poor thermoelectric."]}, "run_times": {"this_property": ["r²SCAN single point, 2 runs (16 atoms): 8 s (16 k-points) and 16 s (4×4×4 k-mesh) on 4 vCPUs (AMD EPYC).", "r²SCAN single point with band energies, 2 runs (16 atoms, 4×4×4 k-mesh): 12 s (bands at 2 k-points) and 21 s (bands at 20 k-points) on 4 vCPUs (AMD EPYC).", "r²SCAN+SOC single point with band energies, 7 runs (16 atoms, 4×4×4 k-mesh): from 14 s (bands at 3 k-points) to 48 s (bands at 34 k-points) on 16 vCPUs (AMD EPYC), summing to 3.5 min.", "Gaussian-process model of a hybrid's correction to the bands, 4 runs: 1 to 2 s each on 4 vCPUs (AMD EPYC), summing to 6 s.", "HSE06+SOC single point with band energies, 7 runs (16 atoms, 2×2×2 k-mesh, bands at 6 k-points, light settings): 4.8 to 5.5 min each on 32 vCPUs (AMD EPYC), summing to 35 min.", "BoltzTraP2, band interpolation and Boltzmann transport (16 atoms, 14 bands, 85 irreducible k-points): 5 s on 4 vCPUs (AMD EPYC).", "BoltzTraP2, band interpolation and search for valleys (16 atoms, 14 bands, 85 irreducible k-points): 4 s on 4 vCPUs (AMD EPYC).", "Together these used 20 vCPU-hours."]}}